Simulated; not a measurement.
{"formula": "Ra4Cu2O4IBr", "space_group": "P2/m", "property": "electric field gradients and quadrupole couplings", "method": {"name": "r²SCAN+rVV10", "program": "dft", "known_error": "In our tests on 74 crystals, 83 quadrupole couplings of various elements lay typically 10% from the measured ones, and within 25% four times in five, though small ones can be far off."}, "notes": ["The gradients are for atoms at rest. Vzz is the tensor's principal value of largest size. A coupling is the size of eQVzz/h, for the isotope's tabulated quadrupole moment Q (Stone, IAEA, INDC(NDS)-0833, 2021). A site's number counts its element's sites in the structure's order.", "Spin–orbit coupling is left out, which can move the gradients at and beside I. In our tests it moved some heavy elements' by next to nothing, and Bi's in Bi₂Se₃ by over half.", "We haven't compared a gradient at Ra1 and Ra2 with measurement, so the known error doesn't cover it.", "The remaining notes are on the crystal's structure and ground state.", "Nearly all the compounds of Ra from which the hull is built are copies of like elements' compounds, so a missing competing phase is likelier than usual.", "r²SCAN binds monovalent Cu in oxides too weakly against divalent Cu and the metal, by about 0.1 eV for each Cu atom in our test against measurement. So it makes Cu₂O unstable against CuO and Cu, though the real one is stable. r²SCAN binds monovalent Cu in halides too weakly against divalent Cu and the metal, by 0.3 to 0.5 eV for each Cu atom in our tests against measurement. So it makes the real CuCl, CuBr and CuI unstable, and halides with less Cu too stable.", "r²SCAN+rVV10 puts Cu's and Ag's filled d levels too high, so such a compound's gap is typically 0.8 to 1.5 eV too narrow, and can close."], "structure": {"cell": {"a": 7.696, "b": 4.444, "c": 10.417, "beta": 104.47}, "sites": [["Ra", "2m", 0.2533, 0, 0.758], ["Ra", "2n", 0.2532, 0.5, 0.249], ["Cu", "1a", 0, 0, 0], ["Cu", "1e", 0.5, 0.5, 0], ["O", "2m", 0.0611, 0, 0.1771], ["O", "2n", 0.4411, 0.5, 0.8234], ["I", "1f", 0, 0.5, 0.5], ["Br", "1g", 0.5, 0, 0.5]], "relaxed_in": "r²SCAN+rVV10", "starting_structure": "a guess, made by putting other elements into another crystal's structure, with its cell estimated from like compounds, by learned potentials and a fit to DFT's volumes"}, "values": {"sites": {"Ra1": {"Vzz_1e21_V_per_m2": 31.4, "asymmetry": 0.17}, "Ra2": {"Vzz_1e21_V_per_m2": 28.4, "asymmetry": 0.15}, "Cu1": {"Vzz_1e21_V_per_m2": -10.3, "asymmetry": 0.04, "Vzz_axis": "towards a neighbouring O", "isotope": "63Cu", "quadrupole_coupling_size_MHz": 55.0, "highest_NQR_line_MHz": 27.5}, "Cu2": {"Vzz_1e21_V_per_m2": -10.8, "asymmetry": 0.04, "Vzz_axis": "towards a neighbouring O", "isotope": "63Cu", "quadrupole_coupling_size_MHz": 57.3, "highest_NQR_line_MHz": 28.6}, "O1": {"Vzz_1e21_V_per_m2": 5.73, "asymmetry": 0.01, "isotope": "17O", "quadrupole_coupling_size_MHz": 3.54, "highest_NQR_line_MHz": 1.06}, "O2": {"Vzz_1e21_V_per_m2": 5.91, "asymmetry": 0.01, "isotope": "17O", "quadrupole_coupling_size_MHz": 3.66, "highest_NQR_line_MHz": 1.1}, "I": {"Vzz_1e21_V_per_m2": 4.55, "asymmetry": 0.17, "isotope": "127I", "quadrupole_coupling_size_MHz": 75.8, "highest_NQR_line_MHz": 22.6}, "Br": {"Vzz_1e21_V_per_m2": 3.86, "asymmetry": 0.18, "isotope": "79Br", "quadrupole_coupling_size_MHz": 28.8, "highest_NQR_line_MHz": 14.5}}}, "ground_state": {"method": "r²SCAN+rVV10", "program": "dft", "energy_above_hull_meV_per_atom": 6, "magnetic_order": "none"}, "notes_on_the_results": {"notes": ["By Löwdin's projections, Cu1's d orbitals hold 9.57 electrons, and dxy + dx²−y² − (dxz + dyz)/2 − dz² is +0.36, with z along the axis of Vzz; Cu2's d orbitals hold 9.57 electrons, and dxy + dx²−y² − (dxz + dyz)/2 − dz² is +0.36, with z along the axis of Vzz. These counts move charge from anions to cations, so they compare only between sites with like neighbours, and to about 0.03 electron. A positive imbalance makes Vzz more positive, but uneven p orbitals, which aren't counted, often outweigh it."]}, "run_times": {"this_property": ["r²SCAN+rVV10 single point with electric field gradients (12 atoms, 120 k-points): 25 s on 16 vCPUs (Intel Xeon).", "r²SCAN+rVV10 single point (12 atoms, 120 k-points): 29 s on 16 vCPUs (Intel Xeon).", "Together these used 14 vCPU-minutes."]}}